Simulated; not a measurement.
{"formula": "In2SnMoO8", "space_group": "Cmmm", "property": "infrared spectrum", "method": {"name": "r²SCAN, from the harmonic vibrations at Γ and the Born charges", "program": "dft", "known_error": "In our tests of r²SCAN on 200 measured infrared and Raman lines of 41 crystals, half of the frequencies were within 1.6% and nine in ten within 7%, soft ones worst, but no intensity was compared with a measurement."}, "notes": ["By symmetry, the optical modes are 5Ag + 3B1g + 4B2g + 3B3g, seen in Raman spectra alone; 6B1u + 6B2u + 5B3u, seen in infrared spectra alone; and Au, seen in neither.", "Only a few kinds of bond are examined in naming a mode's motion, so it may also stretch others.", "The lines are at their harmonic, transverse frequencies, and a negative one is imaginary. Stability away from Γ wasn't calculated. Intensities are areas, averaged over directions and for a mole of the formula as it's written. A relative one has the largest as 100, and is null where symmetry forbids the line. Brackets give the direction of the field that is absorbed. Only the main shares of the kinetic energy are given.", "The values leave out spin–orbit coupling.", "The remaining notes are on the crystal's structure and ground state.", "The gap in r²SCAN is typically 20 to 30% too narrow, by our tests."], "caution": "Some of these results are doubtful; see the notes after them.", "structure": {"cell": {"a": 6.675, "b": 6.934, "c": 6.384}, "sites": [["In", "4k", 0, 0, 0.2518], ["Sn", "2b", 0.5, 0, 0], ["Mo", "2c", 0.5, 0, 0.5], ["O", "4g", 0.2047, 0, 0], ["O", "4h", 0.2141, 0, 0.5], ["O", "8n", 0, 0.317, 0.2717]], "relaxed_in": "r²SCAN", "starting_structure": "a calculated one from the Alexandria database"}, "values": {"infrared_active_lines": 17, "strongest_line_cm-1": null, "as_calculated_for_the_unstable_structure": {"strongest_line_cm-1": 278, "its_intensity_km_per_mol": 2370, "total_intensity_km_per_mol": 15592, "highest_polar_longitudinal_frequency_cm-1": 799, "lines": [{"frequency_cm-1": -58, "symmetry": "B2u (∥ b)", "relative_intensity": 12, "raman_active": false, "kinetic_energy": "Sn 63%, Mo 27%"}, {"frequency_cm-1": 98, "symmetry": "B1u (∥ c)", "relative_intensity": 30, "raman_active": false, "kinetic_energy": "Sn 43%, In 34%, Mo 17%"}, {"frequency_cm-1": 108, "symmetry": "B1g", "relative_intensity": null, "raman_active": true, "kinetic_energy": "O 100%"}, {"frequency_cm-1": 115, "symmetry": "B2g", "relative_intensity": null, "raman_active": true, "kinetic_energy": "In 92%"}, {"frequency_cm-1": 126, "symmetry": "B3g", "relative_intensity": null, "raman_active": true, "kinetic_energy": "In 96%"}, {"frequency_cm-1": 177, "symmetry": "B2u (∥ b)", "relative_intensity": 36, "raman_active": false, "kinetic_energy": "O 77%, In 21%"}, {"frequency_cm-1": 200, "symmetry": "B2u (∥ b)", "relative_intensity": 6, "raman_active": false, "kinetic_energy": "O 63%, Mo 19%, In 18%"}, {"frequency_cm-1": 202, "symmetry": "B3u (∥ a)", "relative_intensity": 50, "raman_active": false, "kinetic_energy": "O 57%, In 28%"}, {"frequency_cm-1": 213, "symmetry": "B3u (∥ a)", "relative_intensity": 16, "raman_active": false, "kinetic_energy": "Sn 56%, Mo 21%, In 16%"}, {"frequency_cm-1": 244, "symmetry": "B1g", "relative_intensity": null, "raman_active": true, "kinetic_energy": "O 100%"}, {"frequency_cm-1": 262, "symmetry": "Ag", "relative_intensity": null, "raman_active": true, "kinetic_energy": "In 98%"}, {"frequency_cm-1": 278, "symmetry": "B1u (∥ c)", "relative_intensity": 100, "raman_active": false, "kinetic_energy": "O 51%, Sn 21%", "motion": "stretches Sn–O"}, {"frequency_cm-1": 283, "symmetry": "B2u (∥ b)", "relative_intensity": 11, "raman_active": false, "kinetic_energy": "O 50%, Mo 30%"}, {"frequency_cm-1": 290, "symmetry": "Au", "relative_intensity": null, "raman_active": false, "kinetic_energy": "O 100%"}, {"frequency_cm-1": 298, "symmetry": "B2g", "relative_intensity": null, "raman_active": true, "kinetic_energy": "O 96%"}, {"frequency_cm-1": 327, "symmetry": "B1u (∥ c)", "relative_intensity": 88, "raman_active": false, "kinetic_energy": "Mo 44%, O 41%"}, {"frequency_cm-1": 341, "symmetry": "B3u (∥ a)", "relative_intensity": 39, "raman_active": false, "kinetic_energy": "Mo 49%, O 26%, In 15%"}, {"frequency_cm-1": 342, "symmetry": "B3g", "relative_intensity": null, "raman_active": true, "kinetic_energy": "O 97%", "motion": "stretches Sn–O"}, {"frequency_cm-1": 381, "symmetry": "B2u (∥ b)", "relative_intensity": 7, "raman_active": false, "kinetic_energy": "O 97%", "motion": "stretches Sn–O"}, {"frequency_cm-1": 397, "symmetry": "B1g", "relative_intensity": null, "raman_active": true, "kinetic_energy": "O 100%"}, {"frequency_cm-1": 438, "symmetry": "B2g", "relative_intensity": null, "raman_active": true, "kinetic_energy": "O 100%"}, {"frequency_cm-1": 487, "symmetry": "B1u (∥ c)", "relative_intensity": 8, "raman_active": false, "kinetic_energy": "O 90%"}, {"frequency_cm-1": 501, "symmetry": "B2u (∥ b)", "relative_intensity": 90, "raman_active": false, "kinetic_energy": "O 88%", "motion": "stretches Mo–O"}, {"frequency_cm-1": 512, "symmetry": "B3u (∥ a)", "relative_intensity": 83, "raman_active": false, "kinetic_energy": "O 96%", "motion": "stretches Mo–O"}, {"frequency_cm-1": 523, "symmetry": "Ag", "relative_intensity": null, "raman_active": true, "kinetic_energy": "O 100%", "motion": "stretches Sn–O"}, {"frequency_cm-1": 524, "symmetry": "B3g", "relative_intensity": null, "raman_active": true, "kinetic_energy": "O 100%", "motion": "stretches Mo–O"}, {"frequency_cm-1": 530, "symmetry": "B1u (∥ c)", "relative_intensity": 6, "raman_active": false, "kinetic_energy": "O 99%"}, {"frequency_cm-1": 532, "symmetry": "B2g", "relative_intensity": null, "raman_active": true, "kinetic_energy": "O 95%"}, {"frequency_cm-1": 604, "symmetry": "Ag", "relative_intensity": null, "raman_active": true, "kinetic_energy": "O 100%", "motion": "stretches Mo–O"}, {"frequency_cm-1": 636, "symmetry": "B1u (∥ c)", "relative_intensity": 19, "raman_active": false, "kinetic_energy": "O 91%", "motion": "stretches Mo–O"}, {"frequency_cm-1": 660, "symmetry": "B3u (∥ a)", "relative_intensity": 58, "raman_active": false, "kinetic_energy": "O 90%", "motion": "stretches Sn–O"}, {"frequency_cm-1": 721, "symmetry": "Ag", "relative_intensity": null, "raman_active": true, "kinetic_energy": "O 99%", "motion": "stretches Sn–O"}, {"frequency_cm-1": 803, "symmetry": "Ag", "relative_intensity": null, "raman_active": true, "kinetic_energy": "O 100%", "motion": "stretches Mo–O"}]}}, "ground_state": {"method": "r²SCAN", "program": "dft", "energy_above_hull_meV_per_atom": 84, "magnetic_order": "none"}, "notes_on_the_results": {"notes": ["The second strongest line, at 501 cm⁻¹, is 90% as strong as the strongest, so a small error could make them change places. No line or strength counts as a value, since the structure is unstable.", "The Born charges, as means over directions and each element's atoms, are 4.02 for In, 4.25 for Sn, 8.11 for Mo and −2.55 for O. A line's dipole needn't follow from the mean Born charges, since their principal values run from 2.13 to 6.81 for Sn and from −5.20 to −1.22 for O.", "An imaginary frequency means that in r²SCAN the crystal would distort along that vibration. Moving the atoms along the vibration at 58i cm⁻¹ would lower the space group to Amm2."]}, "run_times": {"this_property": ["r²SCAN DFPT Γ-point phonons, permittivity and Born charges with their ground state (12 atoms, 96 k-points, further k-points of its own for the field's response): 55 s on 16 vCPUs (Intel Xeon)."]}}